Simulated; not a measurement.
{"formula": "LaY2PdPt2Sn3", "space_group": "Amm2", "property": "plasma frequency and Fermi velocity", "method": {"name": "r²SCAN", "program": "The DFT code and BoltzTraP2 26.3.1", "known_error": "In our tests on 28 metals, its plasma frequencies missed the measured ones by 13% in the median and were mostly too high, most of all in the magnets Fe and FeSn, at 1.7 and 2.6 times the measured."}, "notes": ["BoltzTraP2 interpolated the bands from 175 irreducible k-points. The sums over the Fermi surface are at 300 K, without spin–orbit coupling. The plasma frequency is Drude's, unscreened. All electrons are taken to have one mean free path λ, which isn't calculated. Correlations that make electrons heavier are left out."], "structure": {"cell": {"a": 4.087, "b": 13.117, "c": 7.542}, "sites": [["La", "2a", 0, 0, 0], ["Y", "4d", 0, 0.2052, 0.3825], ["Pd", "2a", 0, 0, 0.5808], ["Pt", "4e", 0.5, 0.1704, 0.0864], ["Sn", "2b", 0.5, 0, 0.3355], ["Sn", "4e", 0.5, 0.129, 0.7099]], "relaxed_in": "r²SCAN", "starting_structure": "a calculated one from the Open Quantum Materials Database"}, "values": {"plasma_frequency_eV": 2.87, "rms_fermi_velocity_1e5_m_per_s": 4.78, "resistivity_times_mean_free_path_1e-16_ohm_m2": 29.2, "lowest_plasma_frequency_eV": 2.33, "highest_plasma_frequency_eV": 3.54, "resistivity_times_mean_free_path_along_best_axis_1e-16_ohm_m2": 18.5, "resistivity_times_mean_free_path_along_worst_axis_1e-16_ohm_m2": 45.0}, "ground_state": {"method": "r²SCAN", "program": "dft", "energy_above_hull_meV_per_atom": 15, "magnetic_order": "none"}, "notes_on_the_results": {"notes": ["The plasma frequency is 3.54 eV along a, 2.59 along b and 2.33 along c, with a root mean square of 2.87. On their own k-mesh, these sums have 0.31 states per eV and atom at the Fermi level.", "The resistivity times λ is 18.5 × 10⁻¹⁶ Ω m² along a, 38.0 along b and 45.0 along c, with a harmonic mean of 29.2."]}, "run_times": {"this_property": ["r²SCAN single point with band energies (9 atoms, 224 k-points, bands at 70 k-points): 28 s on 4 vCPUs (AMD EPYC).", "r²SCAN single point with band energies, 2 runs (9 atoms, 224 k-points): 19 s (bands at 175 k-points) and 34 s (bands at 320 k-points) on 16 vCPUs (AMD EPYC).", "BoltzTraP2, band interpolation and Boltzmann transport, 2 runs (9 atoms, 6 bands): 3 s (70 irreducible k-points) and 3 s (175 irreducible k-points) on 4 vCPUs (AMD EPYC).", "Together these used 16 vCPU-minutes."]}}